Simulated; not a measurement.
{"formula": "Ca2FeRuB2", "space_group": "P-4m2", "property": "magnetocrystalline anisotropy and orbital moments", "method": {"name": "r²SCAN with spin–orbit coupling, in the projected form, by second variation, summed by tetrahedra", "program": "dft", "known_error": "On 20 ferromagnetic metals in our tests, given their measured structures and orders, it had the measured easy direction for 16 and the anisotropy constant within a factor of two for 10, but another order can reverse its sign. r²SCAN has no unique form for spins that can tilt. On 60 random magnets with small cells, in the DFT code but with smearing, older PAW data and coarser k-meshes, the spin–orbit part in its multicollinear form, which we trust less, differed from the projected form's by a median of 21%, and had the other sign for 6. In the projected form, second variation came within 10% of self-consistent runs for 56 of the 58 of those that had both."}, "notes": ["These values belong to the calculated collinear order, which may well not be the real one, and another order would have others.", "The anisotropy field is 2K/M, the magnetic hardness is √(K/μ₀M²), and the bound on the energy product is for a coercivity as large as that field.", "The anisotropy is for 0 K, and includes the dipolar energy. We haven't tested the orbital moments against measurements.", "The remaining notes are on the crystal's structure and ground state.", "r²SCAN puts the magnetic metals Cr, Fe and Co too low in energy beside many of their compounds, so one that has been made can seem unstable, most of all where that element is among its competing phases.", "r²SCAN+rVV10 can give a metal moments that are too large, or that the real one lacks, and can choose the wrong order."], "values": {"anisotropy_constant_MJ_per_m3": 0.67, "anisotropy_energy_meV_per_magnetic_atom": 0.47, "easy_axis": "c", "direction_is_clear_of_the_k_point_error": true, "anisotropy_field_T": 8.2, "magnetic_hardness_parameter": 4.44, "bound_on_the_energy_product_kJ_per_m3": 9, "spin_magnetisation_T": 0.21, "orbital_moments_μB": {"spins along c": {"Fe": 0.041, "Ru": 0.013}, "spins along a": {"Fe": 0.054, "Ru": 0.016}}}, "structure": {"cell": {"a": 3.715, "c": 8.16}, "sites": [["Ca", "2g", 0, 0.5, 0.3001], ["Fe", "1a", 0, 0, 0], ["Ru", "1b", 0.5, 0.5, 0], ["B", "2g", 0, 0.5, 0.8871]], "relaxed_in": "r²SCAN+rVV10", "starting_structure": "a calculated one, made by putting other elements into a structure from the Materials Project or the Crystallography Open Database and relaxing it with the learned potential PET-OMat"}, "ground_state": {"method": "r²SCAN+rVV10", "program": "dft", "energy_above_hull_meV_per_atom": 55, "magnetic_order": "ferromagnetic"}, "notes_on_the_results": {"notes": ["Spin–orbit coupling is added to the collinear state by second variation. In r²SCAN the spin moments within atomic spheres are Fe 1.99, Ru 0.15, B −0.08 μB.", "The easy axis is c. Spins at right angles to it, along a, cost 0.47 meV per magnetic atom more, so K = 0.67 MJ/m³, to within about 0.08 from the k-points and how they are summed.", "In meV per magnetic atom, the energy along a less that along c is made of +0.48 from spin–orbit coupling in second variation with smearing, +0.01 from removing the smearing and −0.02 from the dipolar fields between the atoms (without a sample's shape). Half the change in each element's spin–orbit energy is Ca +0.00, Fe +0.27, Ru +0.21, B +0.00. That splits what two elements cause together equally between them, and would add up to the first part if second order were exact.", "Orbital moments are means over a site's atoms, projected on orthogonalised (Löwdin) atomic orbitals, in second variation, and positive where parallel to the atom's spin.", "The dipolar part is summed over the spin density of the run without spin–orbit coupling. It leaves out each atom's field on itself, taking an atom to be all the points that lie nearest to it.", "In its projected form, r²SCAN sees the spin density only along the direction that is being tested, so a tilt of the spins away from that direction has no exchange field.", "The finest k-mesh has 11,664 points. The directions' energies are summed on it by tetrahedra, which have no smearing but converge more slowly with the k-mesh. The density, the spin and orbital moments and the elements' shares have a Gaussian smearing of 0.1 eV. The PAW data and the cutoff, of 561 eV, are the defaults of the DFT code."]}, "run_times": {"this_property": ["r²SCAN single point (6 atoms, 432 k-points, spin-polarised): 56 s on 4 vCPUs (Intel Xeon).", "NumPy and SciPy, dipolar sum over the spin density: 6 s on 4 vCPUs (Intel Xeon).", "r²SCAN single point with force-theorem magnetic anisotropy, continued from the converged state, 2 runs (6 atoms, 432 k-points, spin-polarised): 4.5 min (3,456-point k-mesh for the non-self-consistent bands) and 11 min (11,664-point k-mesh for the non-self-consistent bands) on 4 vCPUs (Intel Xeon).", "Together these used 68 vCPU-minutes."]}}